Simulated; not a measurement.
{"formula": "K2LiCuCl6", "space_group": "P2_1/c", "property": "electric field gradients and quadrupole couplings", "method": {"name": "r²SCAN+rVV10", "program": "dft", "known_error": "In our tests on 74 crystals, 83 quadrupole couplings of various elements lay typically 10% from the measured ones, and within 25% four times in five, though small ones can be far off."}, "notes": ["The gradients are for atoms at rest. Vzz is the tensor's principal value of largest size. A coupling is the size of eQVzz/h, for the isotope's tabulated quadrupole moment Q (Stone, IAEA, INDC(NDS)-0833, 2021). A site's number counts its element's sites in the structure's order."], "caution": "The crystal's structure or ground state is in some doubt; see the notes after the results.", "structure": {"cell": {"a": 7.349, "b": 6.726, "c": 11.483, "beta": 124.32}, "sites": [["K", "4e", 0.2332, 0.0296, 0.7362], ["Li", "2a", 0, 0, 0], ["Cu", "2d", 0.5, 0, 0.5], ["Cl", "4e", 0.1645, 0.25, 0.9629], ["Cl", "4e", 0.2983, 0.7593, 0.9787], ["Cl", "4e", 0.3452, 0.0007, 0.2713]], "relaxed_in": "r²SCAN+rVV10", "starting_structure": "a calculated one from the Alexandria database"}, "values": {"sites": {"K": {"Vzz_1e21_V_per_m2": 1.01, "asymmetry": 0.62, "isotope": "39K", "quadrupole_coupling_size_MHz": 1.47, "highest_NQR_line_MHz": 0.78}, "Li": {"Vzz_1e21_V_per_m2": -0.3, "asymmetry": 0.15, "isotope": "7Li", "quadrupole_coupling_size_MHz": 0.287, "highest_NQR_line_MHz": 0.144}, "Cu": {"Vzz_1e21_V_per_m2": -18.1, "asymmetry": 0.01, "Vzz_axis": "at 90° to its shortest bond (to Cl)", "isotope": "63Cu", "quadrupole_coupling_size_MHz": 96.4, "highest_NQR_line_MHz": 48.2}, "Cl1": {"Vzz_1e21_V_per_m2": 3.49, "asymmetry": 0.47, "isotope": "35Cl", "quadrupole_coupling_size_MHz": 6.89, "highest_NQR_line_MHz": 3.57}, "Cl2": {"Vzz_1e21_V_per_m2": 24.7, "asymmetry": 0.1, "isotope": "35Cl", "quadrupole_coupling_size_MHz": 48.8, "highest_NQR_line_MHz": 24.4}, "Cl3": {"Vzz_1e21_V_per_m2": 24.8, "asymmetry": 0.15, "isotope": "35Cl", "quadrupole_coupling_size_MHz": 49.0, "highest_NQR_line_MHz": 24.6}}}, "ground_state": {"method": "r²SCAN+rVV10", "program": "dft", "energy_above_hull_meV_per_atom": 47, "magnetic_order": "none"}, "notes_on_the_results": {"notes": ["Among the atoms of Cu, Vzz lies along 2 different directions.", "By Löwdin's projections, Cu's d orbitals hold 9.36 electrons, and dxy + dx²−y² − (dxz + dyz)/2 − dz² is −0.57, with z along the axis of Vzz. These counts move charge from anions to cations, so they compare only between sites with like neighbours, and to about 0.03 electron. A positive imbalance makes Vzz more positive, but uneven p orbitals, which aren't counted, often outweigh it.", "The remaining notes are on the crystal's structure and ground state.", "At its size, the gap in r²SCAN+rVV10 is typically 20 to 40% too narrow, by our tests, and can be under half the real one."]}, "run_times": {"this_property": ["r²SCAN+rVV10 single point with electric field gradients (20 atoms, 80 k-points): 14 s on 16 vCPUs (Intel Xeon).", "r²SCAN+rVV10 single point (20 atoms, 80 k-points): 24 s on 16 vCPUs (Intel Xeon).", "Together these used 10 vCPU-minutes."]}}